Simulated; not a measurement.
{"formula": "Sc5CoCu2", "space_group": "Pbam", "property": "plasma frequency and Fermi velocity", "method": {"name": "r²SCAN", "program": "The DFT code and BoltzTraP2 26.3.1", "known_error": "In our tests on 28 metals, its plasma frequencies missed the measured ones by 13% in the median and were mostly too high, most of all in the magnets Fe and FeSn, at 1.7 and 2.6 times the measured."}, "notes": ["BoltzTraP2 interpolated the bands from 840 irreducible k-points. The sums over the Fermi surface are at 300 K, without spin–orbit coupling. The plasma frequency is Drude's, unscreened. All electrons are taken to have one mean free path λ, which isn't calculated. Correlations that make electrons heavier are left out.", "These are the figures of the magnetic order that is given, and can change much with that order.", "The remaining notes are on the crystal's structure and ground state.", "r²SCAN puts the magnetic metals Cr, Fe and Co too low in energy beside many of their compounds, so one that has been made can seem unstable, most of all where that element is among its competing phases."], "caution": "The crystal's structure or ground state is in some doubt; see the notes after the results.", "values": {"plasma_frequency_eV": 2.45, "rms_fermi_velocity_1e5_m_per_s": 2.32, "resistivity_times_mean_free_path_1e-16_ohm_m2": 20.2, "lowest_plasma_frequency_eV": 1.73, "highest_plasma_frequency_eV": 3.1, "resistivity_times_mean_free_path_along_best_axis_1e-16_ohm_m2": 13.9, "resistivity_times_mean_free_path_along_worst_axis_1e-16_ohm_m2": 37.8, "spin_polarisation_of_current_percent": -1}, "structure": {"cell": {"a": 6.026, "b": 10.748, "c": 4.55}, "sites": [["Sc", "2a", 0, 0, 0], ["Sc", "4g", 0.1448, 0.2902, 0], ["Sc", "4h", 0.1727, 0.6012, 0.5], ["Co", "2c", 0, 0.5, 0], ["Cu", "4h", 0.1105, 0.8623, 0.5]], "relaxed_in": "r²SCAN", "starting_structure": "a calculated one from the Alexandria database"}, "ground_state": {"method": "r²SCAN", "program": "dft", "energy_above_hull_meV_per_atom": 53, "magnetic_order": "ferrimagnetic", "kind_of_order_is_decided_in_this_method": false}, "notes_on_the_results": {"notes": ["The plasma frequency is 3.10 eV along c, 2.34 along b and 1.73 along a, with a root mean square of 2.45.", "The resistivity times λ is 13.9 × 10⁻¹⁶ Ω m² along c, 20.0 along b and 37.8 along a, with a harmonic mean of 20.2.", "The mean plasma frequency is 1.72 eV for the majority spin and 1.75 eV for the minority spin, which add in squares. In these sums the two spins have 0.42 and 0.37 states per eV and atom, with root-mean-square velocities of 2.23 and 2.42 × 10⁵ m/s. With one relaxation time, the current's spin polarisation is 1%, in favour of the minority spin.", "The remaining notes are on the crystal's structure and ground state.", "The magnetic order is undecided, since the lowest states are too close to rank with confidence. DFT often gives a metal weak moments that the real one lacks, so this one's may not be real."]}, "run_times": {"this_property": ["r²SCAN single point with band energies, 8 runs (16 atoms, 288 k-points, spin-polarised): from 54 s (bands at 56 k-points) to 2.1 min (bands at 320 k-points) on 16 vCPUs, summing to 12 min.", "BoltzTraP2, band interpolation and Boltzmann transport, 4 runs (16 atoms, 20 bands): from 4 s (56 irreducible k-points) to 8 s (840 irreducible k-points) on 4 vCPUs (Intel Xeon), summing to 21 s.", "Together these used 3.1 vCPU-hours."]}}